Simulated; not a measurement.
{"series": "infrared bands: dissociative adsorption, as the site's atoms change (reaction: SiH₂Cl₂(g) → SiHCl₂* + H*; crystal: Si; face: (001)-2×1; cover of the other sites: none; site: the two atoms of one dimer)", "what_changes": "the site's atoms", "about": "These values are gathered from the members' own records, and the series may have further members that aren't given here. A pair of members is compared in the methods that have both. The methods disagree on it if two put it in opposite orders, each by more than any stated margin, and it's otherwise too close to tell if one is within that margin. Signs are counted likewise. A percentage is null where the mean size is within the margin. Agreement between methods doesn't show that they're right.", "quantities": [{"quantity": "the harmonic wavenumber of the mean M–H stretch of MH, after the step, in cm⁻¹", "methods_and_checks": ["Plane-wave PAW DFT on slabs in VASP 6.6.1, with each method's force constants at its own minimum, for the atoms around the named group alone. In the quantity's name, M stands for an added group's central atom, A for one of the face's own atoms other than C, N, O or a chalcogen, and Hal for a halogen. A mean is over r²SCAN+rVV10's modes of that motion, by our code's assignment, whatever their phase or intensity, so neither it nor a highest mode need be where a member's band peaks. The other methods' modes are matched to those. Anharmonicity, which these values lack, lowers a stretch of H by about 4%, or more if it's hydrogen-bonded. Against 31 measured bands of groups on semiconductors, r²SCAN+rVV10's wavenumbers (with anharmonicity for stretches of H, and otherwise harmonic) are a median 0.6% off, or 12 cm⁻¹, with 12 too high. 30 are within 6%, and the worst is 7% off. Of 23 differences of 20 cm⁻¹ or more between like bands, 23 have the right sign, and their median error is 30%. That passed our marks, which were a median of 2.5%, nine in ten within 6%, four signs in five, and differences to 50%."], "members": [{"member": "at the two atoms of one dimer (bare Ge and bare Ge)", "note": "Here it's the mean Si–H stretch of SiH on two Cl and Ge.", "r²SCAN+rVV10": 2207.0, "rev-vdW-DF2": 2124.0, "PBEsol": 2137.0}, {"member": "at the two atoms of one dimer (bare Si and bare C)", "note": "Here it's the mean Si–H stretch of SiH on C and two Cl.", "r²SCAN+rVV10": 2216.0, "rev-vdW-DF2": 2141.0, "PBEsol": 2146.0}, {"member": "at the two atoms of one dimer (bare Si and bare Ge)", "note": "Here it's the mean Si–H stretch of SiH on two Cl and Ge.", "r²SCAN+rVV10": 2213.0, "rev-vdW-DF2": 2130.0, "PBEsol": 2142.0}, {"member": "at the two atoms of one dimer (bare Si and bare Si)", "note": "Here it's the mean Si–H stretch of SiH on two Cl and Si.", "r²SCAN+rVV10": 2206.0, "rev-vdW-DF2": 2125.0, "PBEsol": 2136.0}], "agreement": {"margin": 10.0, "all methods": {"on_each_member's_sign": {"agree": 4, "disagree": 0}, "on_each_pair's_order": {"agree": 0, "disagree": 0, "too_close_to_tell": 6}}, "rev-vdW-DF2 against r²SCAN+rVV10": {"on_each_member's_sign": {"agree": 4, "disagree": 0}, "on_each_pair's_order": {"agree": 0, "disagree": 0, "too_close_to_tell": 6}, "mean_difference": -80.5, "mean_absolute_difference_as_percent_of_the_mean_size": 3.6, "mean_absolute_difference_in_changes_between_members_as_percent_of_their_mean_size": null}, "PBEsol against r²SCAN+rVV10": {"on_each_member's_sign": {"agree": 4, "disagree": 0}, "on_each_pair's_order": {"agree": 0, "disagree": 0, "too_close_to_tell": 6}, "mean_difference": -70.2, "mean_absolute_difference_as_percent_of_the_mean_size": 3.2, "mean_absolute_difference_in_changes_between_members_as_percent_of_their_mean_size": null}}}, {"quantity": "the harmonic wavenumber of the mean A–H stretch of AH, after the step, in cm⁻¹", "methods_and_checks": ["Plane-wave PAW DFT on slabs in VASP 6.6.1, with each method's force constants at its own minimum, for the atoms around the named group alone. In the quantity's name, M stands for an added group's central atom, A for one of the face's own atoms other than C, N, O or a chalcogen, and Hal for a halogen. A mean is over r²SCAN+rVV10's modes of that motion, by our code's assignment, whatever their phase or intensity, so neither it nor a highest mode need be where a member's band peaks. The other methods' modes are matched to those. Anharmonicity, which these values lack, lowers a stretch of H by about 4%, or more if it's hydrogen-bonded. Against 31 measured bands of groups on semiconductors, r²SCAN+rVV10's wavenumbers (with anharmonicity for stretches of H, and otherwise harmonic) are a median 0.6% off, or 12 cm⁻¹, with 12 too high. 30 are within 6%, and the worst is 7% off. Of 23 differences of 20 cm⁻¹ or more between like bands, 23 have the right sign, and their median error is 30%. That passed our marks, which were a median of 2.5%, nine in ten within 6%, four signs in five, and differences to 50%."], "members": [{"member": "at the two atoms of one dimer (bare Ge and bare Ge)", "note": "Here it's the mean Ge–H stretch of GeH on Ge and two Si.", "r²SCAN+rVV10": 2080.0, "rev-vdW-DF2": 1982.0, "PBEsol": 2011.0}, {"member": "at the two atoms of one dimer (bare Si and bare C)", "note": "Here it's the mean Si–H stretch of SiH on C and two Si.", "r²SCAN+rVV10": 2168.0, "rev-vdW-DF2": 2090.0, "PBEsol": 2098.0}, {"member": "at the two atoms of one dimer (bare Si and bare Ge)", "note": "Here it's the mean Si–H stretch of SiH on Ge and two Si.", "r²SCAN+rVV10": 2165.0, "rev-vdW-DF2": 2085.0, "PBEsol": 2096.0}, {"member": "at the two atoms of one dimer (bare Si and bare Si)", "note": "Here it's the mean Si–H stretch of SiH on three Si.", "r²SCAN+rVV10": 2164.0, "rev-vdW-DF2": 2084.0, "PBEsol": 2094.0}], "agreement": {"margin": 10.0, "all methods": {"on_each_member's_sign": {"agree": 4, "disagree": 0}, "on_each_pair's_order": {"agree": 3, "disagree": 0, "too_close_to_tell": 3}}, "rev-vdW-DF2 against r²SCAN+rVV10": {"on_each_member's_sign": {"agree": 4, "disagree": 0}, "on_each_pair's_order": {"agree": 3, "disagree": 0, "too_close_to_tell": 3}, "mean_difference": -84.0, "mean_absolute_difference_as_percent_of_the_mean_size": 3.9, "mean_absolute_difference_in_changes_between_members_as_percent_of_their_mean_size": 22.6}, "PBEsol against r²SCAN+rVV10": {"on_each_member's_sign": {"agree": 4, "disagree": 0}, "on_each_pair's_order": {"agree": 3, "disagree": 0, "too_close_to_tell": 3}, "mean_difference": -69.5, "mean_absolute_difference_as_percent_of_the_mean_size": 3.2, "mean_absolute_difference_in_changes_between_members_as_percent_of_their_mean_size": 1.5}}}, {"quantity": "the harmonic wavenumber of the highest heavy-atom stretch of Hal on M, after the step, in cm⁻¹", "methods_and_checks": ["Plane-wave PAW DFT on slabs in VASP 6.6.1, with each method's force constants at its own minimum, for the atoms around the named group alone. In the quantity's name, M stands for an added group's central atom, A for one of the face's own atoms other than C, N, O or a chalcogen, and Hal for a halogen. A mean is over r²SCAN+rVV10's modes of that motion, by our code's assignment, whatever their phase or intensity, so neither it nor a highest mode need be where a member's band peaks. The other methods' modes are matched to those. Anharmonicity, which these values lack, lowers a stretch of H by about 4%, or more if it's hydrogen-bonded. Against 31 measured bands of groups on semiconductors, r²SCAN+rVV10's wavenumbers (with anharmonicity for stretches of H, and otherwise harmonic) are a median 0.6% off, or 12 cm⁻¹, with 12 too high. 30 are within 6%, and the worst is 7% off. Of 23 differences of 20 cm⁻¹ or more between like bands, 23 have the right sign, and their median error is 30%. That passed our marks, which were a median of 2.5%, nine in ten within 6%, four signs in five, and differences to 50%."], "members": [{"member": "at the two atoms of one dimer (bare Si and bare C)", "note": "Here it's the highest heavy-atom stretch of Cl on Si.", "r²SCAN+rVV10": 557.0, "rev-vdW-DF2": 533.0, "PBEsol": 548.0}, {"member": "at the two atoms of one dimer (bare Si and bare Ge)", "note": "Here it's the highest heavy-atom stretch of Cl on Si.", "r²SCAN+rVV10": 569.0, "rev-vdW-DF2": 543.0, "PBEsol": 560.0}, {"member": "at the two atoms of one dimer (bare Si and bare Si)", "note": "Here it's the highest heavy-atom stretch of Cl on Si.", "r²SCAN+rVV10": 565.0, "rev-vdW-DF2": 539.0, "PBEsol": 556.0}], "agreement": {"margin": 10.0, "all methods": {"on_each_member's_sign": {"agree": 3, "disagree": 0}, "on_each_pair's_order": {"agree": 0, "disagree": 0, "too_close_to_tell": 3}}, "rev-vdW-DF2 against r²SCAN+rVV10": {"on_each_member's_sign": {"agree": 3, "disagree": 0}, "on_each_pair's_order": {"agree": 0, "disagree": 0, "too_close_to_tell": 3}, "mean_difference": -25.3, "mean_absolute_difference_as_percent_of_the_mean_size": 4.5, "mean_absolute_difference_in_changes_between_members_as_percent_of_their_mean_size": null}, "PBEsol against r²SCAN+rVV10": {"on_each_member's_sign": {"agree": 3, "disagree": 0}, "on_each_pair's_order": {"agree": 1, "disagree": 0, "too_close_to_tell": 2}, "mean_difference": -9.0, "mean_absolute_difference_as_percent_of_the_mean_size": 1.6, "mean_absolute_difference_in_changes_between_members_as_percent_of_their_mean_size": null}}}]}